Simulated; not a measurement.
{"material": "amorphous Y₀.₈La₀.₂O₁.₅ on GaN", "family": "amorphous insulators on GaN and silicon carbide", "design": {"channel": "GaN", "host": "Y", "guest": "La", "share": 0.2, "nitrogen": 0}, "what": "one periodic stack of amorphous Y₀.₈La₀.₂O₁.₅ and GaN(0001), with two interfaces", "formula": "Ga120La8Y32H18N120O69", "method": "Quenched from the melt with the learned potential PET-MAD, and partly relaxed in r²SCAN with the channel's inner planes held. The barriers use this stack's line-up, HSE06 edges for the channel, and dielectric-dependent PBE0 edges for the vibrating glass. The channel is two mirrored halves, whose backs are capped with hydrogen and face each other across a gap.", "check_against_measurements": {"summary": "Barriers for holes were compared with 18 photoemission values from three groups, mostly of simple oxides on GaN. A change of insulator within one group's values was 0.63 eV off, against 1.03 eV for predicting no change, but among the metal oxides alone it was hardly better than predicting no change. Barriers for electrons failed the same check (1.6 eV off, no better than no change), and oxynitrides, the interface's own dipole and the other properties are unchecked.", "properties": {"barrier for holes": {"bar": "missed, with an error in a change of 0.63 eV, where 0.5 was allowed and predicting no change gives 1.03", "least_change_taken_as_resolved": "0.65 eV"}}, "failed": {"barrier for electrons": "an error in a change of 1.63 eV, against a bar of 0.50 and 1.60 for predicting no change"}}, "known_limit": "Against 12 measured cases on GaN and SiC, ten of this method's conduction edges were within about 0.8 eV, as often high as low. MgO's was about 3 eV too low, and that of an oxide of Al and Ti 1.5 eV too high. So a change in the barrier for electrons between insulators was no better than predicting none.", "caveats": ["By our own rule, a cell is partly crystallised if its cations' strongest Bragg peak is over half a perfect crystal's. Glassy ones have 0.15 to 0.4 of it, and some lie between.", "The hybrid's gaps of these glasses can miss those of real films by about 2 eV either way. Silica's is 9.9 eV against a measured 8.9 (Afanas'ev and Stesmans, 2000), and MgO's barriers on GaN are 2.3 eV for holes and 0.1 for electrons, against a measured 1.2 and 2.8 (Supardan and colleagues, 2019)."], "quench_ps": 13.8, "partly_crystallised": false, "strongest_bragg_peak_of_the_cations": 0.35, "barriers_ev": {"electrons": 1.35, "holes": 0.919}, "r2scan_gap_at_one_k_point_ev": 2.351, "largest_force_left_ev_angstrom": 0.109, "structure_from_learned_potential": {"lattice_angstrom": [[9.567, 5.524, 0.0], [-9.567, 5.524, 0.0], [0.0, 0.0, 46.15]], "sites_fractional": [["Ga", 0.9945, 0.5046, 0.6073], ["Ga", 0.1718, 0.8397, 0.5973], ["Ga", 0.9964, 0.9964, 0.6081], ["Ga", 0.1726, 0.34, 0.6109], ["Ga", 0.3309, 0.6633, 0.6098], ["Ga", 0.3314, 0.1774, 0.6107], ["Ga", 0.5127, 0.5091, 0.6083], ["Ga", 0.6658, 0.8416, 0.6064], ["Ga", 0.4913, 0.0001, 0.6096], ["Ga", 0.6588, 0.3219, 0.6084], ["Ga", 0.8317, 0.6673, 0.6059], ["Ga", 0.8437, 0.1725, 0.6115], ["N", 0.168, 0.6688, 0.5936], ["N", 0.3341, 0.0126, 0.5931], ["N", 0.1625, 0.1688, 0.5955], ["N", 0.3393, 0.5026, 0.595], ["N", 0.4925, 0.8334, 0.5946], ["N", 0.4993, 0.335, 0.5943], ["N", 0.6712, 0.6772, 0.5926], ["N", 0.8363, 0.0054, 0.594], ["N", 0.668, 0.1594, 0.5956], ["N", 0.8242, 0.4948, 0.5936], ["N", 0.001, 0.8336, 0.5923], ["N", 0.0066, 0.3422, 0.5951], ["Ga", 0.1672, 0.6641, 0.5507], ["Ga", 0.3372, 0.0052, 0.5506], ["Ga", 0.1666, 0.1676, 0.5528], ["Ga", 0.334, 0.4997, 0.5525], ["Ga", 0.4985, 0.8332, 0.5522], ["Ga", 0.5, 0.3337, 0.5522], ["Ga", 0.6663, 0.6677, 0.5511], ["Ga", 0.8338, 0.0015, 0.552], ["Ga", 0.6679, 0.1655, 0.5528], ["Ga", 0.8315, 0.4984, 0.5516], ["Ga", 0.9976, 0.8336, 0.55], ["Ga", 0.0009, 0.3333, 0.5526], ["N", 0.0, 0.5, 0.5378], ["N", 0.1667, 0.8333, 0.5378], ["N", 0.0, 0.0, 0.5378], ["N", 0.1667, 0.3333, 0.5378], ["N", 0.3333, 0.6667, 0.5378], ["N", 0.3333, 0.1667, 0.5378], ["N", 0.5, 0.5, 0.5378], ["N", 0.6667, 0.8333, 0.5378], ["N", 0.5, 0.0, 0.5378], ["N", 0.6667, 0.3333, 0.5378], ["N", 0.8333, 0.6667, 0.5378], ["N", 0.8333, 0.1667, 0.5378], ["Ga", 0.0, 0.5, 0.4954], ["Ga", 0.1667, 0.8333, 0.4954], ["Ga", 0.0, 0.0, 0.4954], ["Ga", 0.1667, 0.3333, 0.4954], ["Ga", 0.3333, 0.6667, 0.4954], ["Ga", 0.3333, 0.1667, 0.4954], ["Ga", 0.5, 0.5, 0.4954], ["Ga", 0.6667, 0.8333, 0.4954], ["Ga", 0.5, 0.0, 0.4954], ["Ga", 0.6667, 0.3333, 0.4954], ["Ga", 0.8333, 0.6667, 0.4954], ["Ga", 0.8333, 0.1667, 0.4954], ["N", 0.1667, 0.6667, 0.4815], ["N", 0.3333, 1.0, 0.4815], ["N", 0.1667, 0.1667, 0.4815], ["N", 0.3333, 0.5, 0.4815], ["N", 0.5, 0.8333, 0.4815], ["N", 0.5, 0.3333, 0.4815], ["N", 0.6667, 0.6667, 0.4815], ["N", 0.8333, 1.0, 0.4815], ["N", 0.6667, 0.1667, 0.4815], ["N", 0.8333, 0.5, 0.4815], ["N", 0.0, 0.8333, 0.4815], ["N", 1.0, 0.3333, 0.4815], ["Ga", 0.1667, 0.6667, 0.4391], ["Ga", 0.3333, 1.0, 0.4391], ["Ga", 0.1667, 0.1667, 0.4391], ["Ga", 0.3333, 0.5, 0.4391], ["Ga", 0.5, 0.8333, 0.4391], ["Ga", 0.5, 0.3333, 0.4391], ["Ga", 0.6667, 0.6667, 0.4391], ["Ga", 0.8333, 1.0, 0.4391], ["Ga", 0.6667, 0.1667, 0.4391], ["Ga", 0.8333, 0.5, 0.4391], ["Ga", 0.0, 0.8333, 0.4391], ["Ga", 1.0, 0.3333, 0.4391], ["N", 0.0, 0.5, 0.4253], ["N", 0.1667, 0.8333, 0.4253], ["N", 0.0, 0.0, 0.4253], ["N", 0.1667, 0.3333, 0.4253], ["N", 0.3333, 0.6667, 0.4253], ["N", 0.3333, 0.1667, 0.4253], ["N", 0.5, 0.5, 0.4253], ["N", 0.6667, 0.8333, 0.4253], ["N", 0.5, 0.0, 0.4253], ["N", 0.6667, 0.3333, 0.4253], ["N", 0.8333, 0.6667, 0.4253], ["N", 0.8333, 0.1667, 0.4253], ["Ga", 0.0, 0.5, 0.3829], ["Ga", 0.1667, 0.8333, 0.3829], ["Ga", 0.0, 0.0, 0.3829], ["Ga", 0.1667, 0.3333, 0.3829], ["Ga", 0.3333, 0.6667, 0.3829], ["Ga", 0.3333, 0.1667, 0.3829], ["Ga", 0.5, 0.5, 0.3829], ["Ga", 0.6667, 0.8333, 0.3829], ["Ga", 0.5, 0.0, 0.3829], ["Ga", 0.6667, 0.3333, 0.3829], ["Ga", 0.8333, 0.6667, 0.3829], ["Ga", 0.8333, 0.1667, 0.3829], ["N", 0.1667, 0.6667, 0.369], ["N", 0.3333, 1.0, 0.369], ["N", 0.1667, 0.1667, 0.369], ["N", 0.3333, 0.5, 0.369], ["N", 0.5, 0.8333, 0.369], ["N", 0.5, 0.3333, 0.369], ["N", 0.6667, 0.6667, 0.369], ["N", 0.8333, 1.0, 0.369], ["N", 0.6667, 0.1667, 0.369], ["N", 0.8333, 0.5, 0.369], ["N", 0.0, 0.8333, 0.369], ["N", 1.0, 0.3333, 0.369], ["H", 0.3333, 1.0, 0.3469], ["H", 0.1667, 0.1667, 0.3469], ["H", 0.3333, 0.5, 0.3469], ["H", 0.5, 0.8333, 0.3469], ["H", 0.6667, 0.6667, 0.3469], ["H", 0.6667, 0.1667, 0.3469], ["H", 0.8333, 0.5, 0.3469], ["H", 0.0, 0.8333, 0.3469], ["H", 1.0, 0.3333, 0.3469], ["Ga", 0.9988, 0.4959, 0.9969], ["Ga", 0.1639, 0.8233, 0.0012], ["Ga", 0.0016, 0.998, 0.998], ["Ga", 0.1678, 0.3304, 0.9986], ["Ga", 0.3344, 0.6596, 0.999], ["Ga", 0.3311, 0.1668, 0.0044], ["Ga", 0.5028, 0.4942, 0.999], ["Ga", 0.6657, 0.8291, 0.0004], ["Ga", 0.4971, 0.9975, 0.0095], ["Ga", 0.6703, 0.3329, 0.9997], ["Ga", 0.8328, 0.6642, 0.0007], ["Ga", 0.8315, 0.1599, 0.9972], ["N", 0.1664, 0.6578, 0.0133], ["N", 0.3286, 0.9944, 0.0154], ["N", 0.1607, 0.164, 0.0147], ["N", 0.3355, 0.4956, 0.0134], ["N", 0.4975, 0.8292, 0.0141], ["N", 0.5042, 0.3307, 0.015], ["N", 0.6648, 0.663, 0.0142], ["N", 0.8342, 0.9971, 0.013], ["N", 0.6676, 0.1637, 0.0136], ["N", 0.8365, 0.4982, 0.0136], ["N", 0.0012, 0.8319, 0.0138], ["N", 0.9969, 0.3291, 0.0119], ["Ga", 0.1661, 0.6642, 0.0558], ["Ga", 0.3307, 0.9991, 0.058], ["Ga", 0.1641, 0.1665, 0.0565], ["Ga", 0.3336, 0.4987, 0.0557], ["Ga", 0.4996, 0.83, 0.0572], ["Ga", 0.5017, 0.3346, 0.0567], ["Ga", 0.6662, 0.6655, 0.0562], ["Ga", 0.8343, 0.0004, 0.0555], ["Ga", 0.6699, 0.1692, 0.0569], ["Ga", 0.8349, 0.5004, 0.0559], ["Ga", 0.9997, 0.8338, 0.0561], ["Ga", 1.0, 0.3334, 0.0549], ["N", 0.0, 0.5, 0.0701], ["N", 0.1667, 0.8333, 0.0701], ["N", 0.0, 0.0, 0.0701], ["N", 0.1667, 0.3333, 0.0701], ["N", 0.3333, 0.6667, 0.0701], ["N", 0.3333, 0.1667, 0.0701], ["N", 0.5, 0.5, 0.0701], ["N", 0.6667, 0.8333, 0.0701], ["N", 0.5, 0.0, 0.0701], ["N", 0.6667, 0.3333, 0.0701], ["N", 0.8333, 0.6667, 0.0701], ["N", 0.8333, 0.1667, 0.0701], ["Ga", 0.0, 0.5, 0.1126], ["Ga", 0.1667, 0.8333, 0.1126], ["Ga", 0.0, 0.0, 0.1126], ["Ga", 0.1667, 0.3333, 0.1126], ["Ga", 0.3333, 0.6667, 0.1126], ["Ga", 0.3333, 0.1667, 0.1126], ["Ga", 0.5, 0.5, 0.1126], ["Ga", 0.6667, 0.8333, 0.1126], ["Ga", 0.5, 0.0, 0.1126], ["Ga", 0.6667, 0.3333, 0.1126], ["Ga", 0.8333, 0.6667, 0.1126], ["Ga", 0.8333, 0.1667, 0.1126], ["N", 0.1667, 0.6667, 0.1264], ["N", 0.3333, 1.0, 0.1264], ["N", 0.1667, 0.1667, 0.1264], ["N", 0.3333, 0.5, 0.1264], ["N", 0.5, 0.8333, 0.1264], ["N", 0.5, 0.3333, 0.1264], ["N", 0.6667, 0.6667, 0.1264], ["N", 0.8333, 1.0, 0.1264], ["N", 0.6667, 0.1667, 0.1264], ["N", 0.8333, 0.5, 0.1264], ["N", 0.0, 0.8333, 0.1264], ["N", 1.0, 0.3333, 0.1264], ["Ga", 0.1667, 0.6667, 0.1688], ["Ga", 0.3333, 1.0, 0.1688], ["Ga", 0.1667, 0.1667, 0.1688], ["Ga", 0.3333, 0.5, 0.1688], ["Ga", 0.5, 0.8333, 0.1688], ["Ga", 0.5, 0.3333, 0.1688], ["Ga", 0.6667, 0.6667, 0.1688], ["Ga", 0.8333, 1.0, 0.1688], ["Ga", 0.6667, 0.1667, 0.1688], ["Ga", 0.8333, 0.5, 0.1688], ["Ga", 0.0, 0.8333, 0.1688], ["Ga", 1.0, 0.3333, 0.1688], ["N", 0.0, 0.5, 0.1827], ["N", 0.1667, 0.8333, 0.1827], ["N", 0.0, 0.0, 0.1827], ["N", 0.1667, 0.3333, 0.1827], ["N", 0.3333, 0.6667, 0.1827], ["N", 0.3333, 0.1667, 0.1827], ["N", 0.5, 0.5, 0.1827], ["N", 0.6667, 0.8333, 0.1827], ["N", 0.5, 0.0, 0.1827], ["N", 0.6667, 0.3333, 0.1827], ["N", 0.8333, 0.6667, 0.1827], ["N", 0.8333, 0.1667, 0.1827], ["Ga", 0.0, 0.5, 0.2251], ["Ga", 0.1667, 0.8333, 0.2251], ["Ga", 0.0, 0.0, 0.2251], ["Ga", 0.1667, 0.3333, 0.2251], ["Ga", 0.3333, 0.6667, 0.2251], ["Ga", 0.3333, 0.1667, 0.2251], ["Ga", 0.5, 0.5, 0.2251], ["Ga", 0.6667, 0.8333, 0.2251], ["Ga", 0.5, 0.0, 0.2251], ["Ga", 0.6667, 0.3333, 0.2251], ["Ga", 0.8333, 0.6667, 0.2251], ["Ga", 0.8333, 0.1667, 0.2251], ["N", 0.1667, 0.6667, 0.239], ["N", 0.3333, 1.0, 0.239], ["N", 0.1667, 0.1667, 0.239], ["N", 0.3333, 0.5, 0.239], ["N", 0.5, 0.8333, 0.239], ["N", 0.5, 0.3333, 0.239], ["N", 0.6667, 0.6667, 0.239], ["N", 0.8333, 1.0, 0.239], ["N", 0.6667, 0.1667, 0.239], ["N", 0.8333, 0.5, 0.239], ["N", 0.0, 0.8333, 0.239], ["N", 1.0, 0.3333, 0.239], ["H", 0.3333, 1.0, 0.2611], ["H", 0.1667, 0.1667, 0.2611], ["H", 0.3333, 0.5, 0.2611], ["H", 0.5, 0.8333, 0.2611], ["H", 0.6667, 0.6667, 0.2611], ["H", 0.6667, 0.1667, 0.2611], ["H", 0.8333, 0.5, 0.2611], ["H", 0.0, 0.8333, 0.2611], ["H", 1.0, 0.3333, 0.2611], ["O", 0.316, 0.1619, 0.9658], ["O", 0.9269, 0.4846, 0.8914], ["Y", 0.8085, 0.6587, 0.7893], ["La", 0.1947, 0.9644, 0.7445], ["Y", 0.8452, 0.9755, 0.747], ["Y", 0.4175, 0.4647, 0.6784], ["O", 0.1599, 0.6375, 0.848], ["O", 0.5511, 0.3834, 0.6963], ["Y", 0.3996, 0.6918, 0.8643], ["La", 0.4167, 0.1283, 0.8056], ["Y", 0.4828, 0.8343, 0.6708], ["O", 0.8175, 0.16, 0.7443], ["O", 0.3484, 0.6572, 0.9589], ["O", 0.3946, 0.8912, 0.8318], ["O", 0.6594, 0.8666, 0.6459], ["O", 0.9316, 0.9713, 0.851], ["O", 0.7314, 0.906, 0.9019], ["O", 0.5418, 0.6939, 0.697], ["O", 0.8513, 0.7041, 0.8998], ["Y", 0.9573, 0.5579, 0.7326], ["Y", 0.4424, 0.3814, 0.8673], ["O", 0.5711, 0.5413, 0.6464], ["O", 0.4169, 0.9667, 0.6472], ["La", 0.1949, 0.7278, 0.7964], ["La", 0.3953, 0.0057, 0.876], ["Y", 0.0979, 0.4691, 0.6738], ["O", 0.9034, 0.1999, 0.6494], ["O", 0.5031, 0.4698, 0.9597], ["O", 0.5986, 0.5418, 0.8333], ["O", 0.1698, 0.3407, 0.9588], ["O", 0.5144, 0.2296, 0.8505], ["O", 0.4221, 0.0566, 0.9257], ["Y", 0.5659, 0.0491, 0.7446], ["Y", 0.8141, 0.825, 0.9356], ["Y", 0.2045, 0.6717, 0.9318], ["O", 0.0622, 0.4746, 0.7621], ["O", 0.1532, 0.9191, 0.892], ["O", 0.8678, 0.9833, 0.6997], ["Y", 0.0518, 0.053, 0.8072], ["La", 0.5989, 0.9739, 0.932], ["O", 0.8161, 0.151, 0.9572], ["O", 0.3151, 0.4762, 0.8449], ["O", 0.0047, 0.9833, 0.9572], ["O", 0.1904, 0.9657, 0.7982], ["O", 0.4433, 0.1513, 0.7352], ["Y", 0.4525, 0.1474, 0.6792], ["Y", 0.9988, 0.309, 0.9328], ["O", 0.0367, 0.2433, 0.7965], ["O", 0.0159, 0.7246, 0.7657], ["Y", 0.4909, 0.2772, 0.9372], ["O", 0.6506, 0.1137, 0.888], ["O", 0.8863, 0.6718, 0.8347], ["O", 0.0624, 0.2843, 0.7034], ["Y", 0.4714, 0.6634, 0.7432], ["Y", 0.4296, 0.4933, 0.8039], ["O", 0.5945, 0.5924, 0.7669], ["Y", 0.1018, 0.1355, 0.6745], ["O", 0.2044, 0.3573, 0.6515], ["O", 0.1778, 0.8141, 0.9614], ["O", 0.6363, 0.2818, 0.6477], ["Y", 0.5364, 0.3815, 0.7445], ["Y", 0.3622, 0.4882, 0.9306], ["Y", 0.8211, 0.1723, 0.693], ["O", 0.6558, 0.8346, 0.9611], ["Y", 0.1966, 0.989, 0.9395], ["O", 0.6203, 0.1075, 0.7919], ["O", 0.7562, 0.4472, 0.7634], ["O", 0.3969, 0.3036, 0.7835], ["Y", 0.7878, 0.0483, 0.8652], ["Y", 0.7224, 0.3196, 0.8691], ["O", 0.2005, 0.0066, 0.6941], ["O", 0.2382, 0.1803, 0.8435], ["O", 0.1453, 0.6596, 0.7009], ["O", 0.6159, 0.8349, 0.8439], ["Y", 0.1302, 0.3158, 0.7487], ["O", 0.6156, 0.8793, 0.7554], ["O", 0.188, 0.4938, 0.9061], ["O", 0.5043, 0.5933, 0.8899], ["O", 0.8519, 0.6809, 0.6451], ["O", 0.0003, 0.4993, 0.9553], ["O", 0.582, 0.0371, 0.6971], ["O", 0.8546, 0.876, 0.7878], ["Y", 0.7267, 0.7227, 0.8624], ["O", 0.311, 0.646, 0.6501], ["O", 0.3484, 0.4382, 0.7298], ["O", 0.386, 0.6607, 0.7897], ["O", 0.9877, 0.2017, 0.8904], ["La", 0.8571, 0.2956, 0.7881], ["O", 0.848, 0.2624, 0.841], ["Y", 0.7589, 0.4778, 0.6701], ["Y", 0.1134, 0.0976, 0.8797], ["La", 0.0838, 0.7836, 0.6691], ["O", 0.0798, 0.0913, 0.7535], ["O", 0.3801, 0.8063, 0.9008], ["Y", 0.773, 0.7932, 0.673], ["O", 0.9872, 0.9578, 0.6473], ["O", 0.8295, 0.6669, 0.9613], ["O", 0.8686, 0.3929, 0.6972], ["O", 0.3632, 0.8934, 0.7658], ["O", 0.9889, 0.5387, 0.646], ["O", 0.6281, 0.3994, 0.9006], ["O", 0.6833, 0.3355, 0.96], ["La", 0.0841, 0.4016, 0.8576], ["Y", 0.0148, 0.698, 0.87], ["O", 0.8868, 0.6814, 0.7002], ["Y", 0.8177, 0.5163, 0.9307], ["Y", 0.5477, 0.8814, 0.8021], ["O", 0.3228, 0.1968, 0.6505], ["O", 0.313, 0.2688, 0.906]]}, "structure_after_r2scan": {"lattice_angstrom": [[9.567, 5.524, 0.0], [-9.567, 5.524, 0.0], [0.0, 0.0, 46.15]], "sites_fractional": [["Ga", 0.9932, 0.503, 0.6074], ["Ga", 0.1716, 0.8386, 0.598], ["Ga", 0.9954, 0.995, 0.6083], ["Ga", 0.1712, 0.3383, 0.6109], ["Ga", 0.3298, 0.6618, 0.61], ["Ga", 0.3303, 0.1762, 0.6107], ["Ga", 0.5112, 0.5077, 0.6085], ["Ga", 0.6644, 0.8402, 0.6067], ["Ga", 0.49, 0.9984, 0.6097], ["Ga", 0.6571, 0.3205, 0.6085], ["Ga", 0.8306, 0.6659, 0.6063], ["Ga", 0.8421, 0.1709, 0.6116], ["N", 0.1669, 0.6674, 0.5937], ["N", 0.3335, 0.0116, 0.5932], ["N", 0.1614, 0.1674, 0.5955], ["N", 0.3381, 0.5013, 0.5951], ["N", 0.4915, 0.8323, 0.5947], ["N", 0.4983, 0.3342, 0.5944], ["N", 0.6703, 0.676, 0.5929], ["N", 0.8351, 0.0039, 0.5942], ["N", 0.6666, 0.1584, 0.5956], ["N", 0.823, 0.4937, 0.5938], ["N", 0.0003, 0.8322, 0.5926], ["N", 0.0053, 0.3409, 0.5952], ["Ga", 0.1671, 0.664, 0.5509], ["Ga", 0.3369, 0.0052, 0.5508], ["Ga", 0.1664, 0.1675, 0.5529], ["Ga", 0.3339, 0.4995, 0.5527], ["Ga", 0.4983, 0.833, 0.5524], ["Ga", 0.4999, 0.3336, 0.5524], ["Ga", 0.6663, 0.6677, 0.5514], ["Ga", 0.8336, 0.0014, 0.5522], ["Ga", 0.6677, 0.1653, 0.5529], ["Ga", 0.8312, 0.4983, 0.5518], ["Ga", 0.9977, 0.8335, 0.5504], ["Ga", 0.001, 0.3333, 0.5528], ["N", 0.0, 0.5, 0.5378], ["N", 0.1667, 0.8333, 0.5378], ["N", 0.0, 0.0, 0.5378], ["N", 0.1667, 0.3333, 0.5378], ["N", 0.3333, 0.6667, 0.5378], ["N", 0.3333, 0.1667, 0.5378], ["N", 0.5, 0.5, 0.5378], ["N", 0.6667, 0.8333, 0.5378], ["N", 0.5, 0.0, 0.5378], ["N", 0.6667, 0.3333, 0.5378], ["N", 0.8333, 0.6667, 0.5378], ["N", 0.8333, 0.1667, 0.5378], ["Ga", 0.0, 0.5, 0.4954], ["Ga", 0.1667, 0.8333, 0.4954], ["Ga", 0.0, 0.0, 0.4954], ["Ga", 0.1667, 0.3333, 0.4954], ["Ga", 0.3333, 0.6667, 0.4954], ["Ga", 0.3333, 0.1667, 0.4954], ["Ga", 0.5, 0.5, 0.4954], ["Ga", 0.6667, 0.8333, 0.4954], ["Ga", 0.5, 0.0, 0.4954], ["Ga", 0.6667, 0.3333, 0.4954], ["Ga", 0.8333, 0.6667, 0.4954], ["Ga", 0.8333, 0.1667, 0.4954], ["N", 0.1667, 0.6667, 0.4815], ["N", 0.3333, 1.0, 0.4815], ["N", 0.1667, 0.1667, 0.4815], ["N", 0.3333, 0.5, 0.4815], ["N", 0.5, 0.8333, 0.4815], ["N", 0.5, 0.3333, 0.4815], ["N", 0.6667, 0.6667, 0.4815], ["N", 0.8333, 1.0, 0.4815], ["N", 0.6667, 0.1667, 0.4815], ["N", 0.8333, 0.5, 0.4815], ["N", 0.0, 0.8333, 0.4815], ["N", 1.0, 0.3333, 0.4815], ["Ga", 0.1667, 0.6667, 0.4391], ["Ga", 0.3333, 1.0, 0.4391], ["Ga", 0.1667, 0.1667, 0.4391], ["Ga", 0.3333, 0.5, 0.4391], ["Ga", 0.5, 0.8333, 0.4391], ["Ga", 0.5, 0.3333, 0.4391], ["Ga", 0.6667, 0.6667, 0.4391], ["Ga", 0.8333, 1.0, 0.4391], ["Ga", 0.6667, 0.1667, 0.4391], ["Ga", 0.8333, 0.5, 0.4391], ["Ga", 0.0, 0.8333, 0.4391], ["Ga", 1.0, 0.3333, 0.4391], ["N", 0.0, 0.5, 0.4253], ["N", 0.1667, 0.8333, 0.4253], ["N", 0.0, 0.0, 0.4253], ["N", 0.1667, 0.3333, 0.4253], ["N", 0.3333, 0.6667, 0.4253], ["N", 0.3333, 0.1667, 0.4253], ["N", 0.5, 0.5, 0.4253], ["N", 0.6667, 0.8333, 0.4253], ["N", 0.5, 0.0, 0.4253], ["N", 0.6667, 0.3333, 0.4253], ["N", 0.8333, 0.6667, 0.4253], ["N", 0.8333, 0.1667, 0.4253], ["Ga", 0.0, 0.5, 0.3829], ["Ga", 0.1667, 0.8333, 0.3829], ["Ga", 0.0, 0.0, 0.3829], ["Ga", 0.1667, 0.3333, 0.3829], ["Ga", 0.3333, 0.6667, 0.3829], ["Ga", 0.3333, 0.1667, 0.3829], ["Ga", 0.5, 0.5, 0.3829], ["Ga", 0.6667, 0.8333, 0.3829], ["Ga", 0.5, 0.0, 0.3829], ["Ga", 0.6667, 0.3333, 0.3829], ["Ga", 0.8333, 0.6667, 0.3829], ["Ga", 0.8333, 0.1667, 0.3829], ["N", 0.1667, 0.6667, 0.369], ["N", 0.3333, 1.0, 0.369], ["N", 0.1667, 0.1667, 0.369], ["N", 0.3333, 0.5, 0.369], ["N", 0.5, 0.8333, 0.369], ["N", 0.5, 0.3333, 0.369], ["N", 0.6667, 0.6667, 0.369], ["N", 0.8333, 1.0, 0.369], ["N", 0.6667, 0.1667, 0.369], ["N", 0.8333, 0.5, 0.369], ["N", 0.0, 0.8333, 0.369], ["N", 1.0, 0.3333, 0.369], ["H", 0.3333, 1.0, 0.3469], ["H", 0.1667, 0.1667, 0.3469], ["H", 0.3333, 0.5, 0.3469], ["H", 0.5, 0.8333, 0.3469], ["H", 0.6667, 0.6667, 0.3469], ["H", 0.6667, 0.1667, 0.3469], ["H", 0.8333, 0.5, 0.3469], ["H", 0.0, 0.8333, 0.3469], ["H", 1.0, 0.3333, 0.3469], ["Ga", 0.9997, 0.4977, 0.9967], ["Ga", 0.1649, 0.8251, 0.0009], ["Ga", 0.0026, 0.9995, 0.998], ["Ga", 0.169, 0.3321, 0.9981], ["Ga", 0.3349, 0.6609, 0.9987], ["Ga", 0.3323, 0.1689, 0.004], ["Ga", 0.5036, 0.4963, 0.9986], ["Ga", 0.6666, 0.8307, 0.9999], ["Ga", 0.4981, 0.9991, 0.009], ["Ga", 0.6712, 0.335, 0.9993], ["Ga", 0.834, 0.6664, 0.0004], ["Ga", 0.8327, 0.1615, 0.997], ["N", 0.1675, 0.6597, 0.0132], ["N", 0.3297, 0.9961, 0.0152], ["N", 0.1621, 0.1658, 0.0146], ["N", 0.3365, 0.4971, 0.0133], ["N", 0.4983, 0.8306, 0.014], ["N", 0.5052, 0.3326, 0.0148], ["N", 0.6659, 0.6647, 0.014], ["N", 0.835, 0.9983, 0.013], ["N", 0.6687, 0.1656, 0.0135], ["N", 0.8376, 0.5003, 0.0135], ["N", 0.0026, 0.8336, 0.0138], ["N", 0.9983, 0.3309, 0.0118], ["Ga", 0.1662, 0.6644, 0.0556], ["Ga", 0.3307, 0.9992, 0.0577], ["Ga", 0.1641, 0.1667, 0.0563], ["Ga", 0.3337, 0.4988, 0.0554], ["Ga", 0.4996, 0.8302, 0.0569], ["Ga", 0.5018, 0.3348, 0.0564], ["Ga", 0.6663, 0.6657, 0.0559], ["Ga", 0.8345, 0.0005, 0.0553], ["Ga", 0.6701, 0.1695, 0.0566], ["Ga", 0.835, 0.5007, 0.0556], ["Ga", 0.9998, 0.834, 0.0559], ["Ga", 0.0002, 0.3336, 0.0546], ["N", 0.0, 0.5, 0.0701], ["N", 0.1667, 0.8333, 0.0701], ["N", 0.0, 0.0, 0.0701], ["N", 0.1667, 0.3333, 0.0701], ["N", 0.3333, 0.6667, 0.0701], ["N", 0.3333, 0.1667, 0.0701], ["N", 0.5, 0.5, 0.0701], ["N", 0.6667, 0.8333, 0.0701], ["N", 0.5, 0.0, 0.0701], ["N", 0.6667, 0.3333, 0.0701], ["N", 0.8333, 0.6667, 0.0701], ["N", 0.8333, 0.1667, 0.0701], ["Ga", 0.0, 0.5, 0.1126], ["Ga", 0.1667, 0.8333, 0.1126], ["Ga", 0.0, 0.0, 0.1126], ["Ga", 0.1667, 0.3333, 0.1126], ["Ga", 0.3333, 0.6667, 0.1126], ["Ga", 0.3333, 0.1667, 0.1126], ["Ga", 0.5, 0.5, 0.1126], ["Ga", 0.6667, 0.8333, 0.1126], ["Ga", 0.5, 0.0, 0.1126], ["Ga", 0.6667, 0.3333, 0.1126], ["Ga", 0.8333, 0.6667, 0.1126], ["Ga", 0.8333, 0.1667, 0.1126], ["N", 0.1667, 0.6667, 0.1264], ["N", 0.3333, 1.0, 0.1264], ["N", 0.1667, 0.1667, 0.1264], ["N", 0.3333, 0.5, 0.1264], ["N", 0.5, 0.8333, 0.1264], ["N", 0.5, 0.3333, 0.1264], ["N", 0.6667, 0.6667, 0.1264], ["N", 0.8333, 1.0, 0.1264], ["N", 0.6667, 0.1667, 0.1264], ["N", 0.8333, 0.5, 0.1264], ["N", 0.0, 0.8333, 0.1264], ["N", 1.0, 0.3333, 0.1264], ["Ga", 0.1667, 0.6667, 0.1688], ["Ga", 0.3333, 1.0, 0.1688], ["Ga", 0.1667, 0.1667, 0.1688], ["Ga", 0.3333, 0.5, 0.1688], ["Ga", 0.5, 0.8333, 0.1688], ["Ga", 0.5, 0.3333, 0.1688], ["Ga", 0.6667, 0.6667, 0.1688], ["Ga", 0.8333, 1.0, 0.1688], ["Ga", 0.6667, 0.1667, 0.1688], ["Ga", 0.8333, 0.5, 0.1688], ["Ga", 0.0, 0.8333, 0.1688], ["Ga", 1.0, 0.3333, 0.1688], ["N", 0.0, 0.5, 0.1827], ["N", 0.1667, 0.8333, 0.1827], ["N", 0.0, 0.0, 0.1827], ["N", 0.1667, 0.3333, 0.1827], ["N", 0.3333, 0.6667, 0.1827], ["N", 0.3333, 0.1667, 0.1827], ["N", 0.5, 0.5, 0.1827], ["N", 0.6667, 0.8333, 0.1827], ["N", 0.5, 0.0, 0.1827], ["N", 0.6667, 0.3333, 0.1827], ["N", 0.8333, 0.6667, 0.1827], ["N", 0.8333, 0.1667, 0.1827], ["Ga", 0.0, 0.5, 0.2251], ["Ga", 0.1667, 0.8333, 0.2251], ["Ga", 0.0, 0.0, 0.2251], ["Ga", 0.1667, 0.3333, 0.2251], ["Ga", 0.3333, 0.6667, 0.2251], ["Ga", 0.3333, 0.1667, 0.2251], ["Ga", 0.5, 0.5, 0.2251], ["Ga", 0.6667, 0.8333, 0.2251], ["Ga", 0.5, 0.0, 0.2251], ["Ga", 0.6667, 0.3333, 0.2251], ["Ga", 0.8333, 0.6667, 0.2251], ["Ga", 0.8333, 0.1667, 0.2251], ["N", 0.1667, 0.6667, 0.239], ["N", 0.3333, 1.0, 0.239], ["N", 0.1667, 0.1667, 0.239], ["N", 0.3333, 0.5, 0.239], ["N", 0.5, 0.8333, 0.239], ["N", 0.5, 0.3333, 0.239], ["N", 0.6667, 0.6667, 0.239], ["N", 0.8333, 1.0, 0.239], ["N", 0.6667, 0.1667, 0.239], ["N", 0.8333, 0.5, 0.239], ["N", 0.0, 0.8333, 0.239], ["N", 1.0, 0.3333, 0.239], ["H", 0.3333, 1.0, 0.2611], ["H", 0.1667, 0.1667, 0.2611], ["H", 0.3333, 0.5, 0.2611], ["H", 0.5, 0.8333, 0.2611], ["H", 0.6667, 0.6667, 0.2611], ["H", 0.6667, 0.1667, 0.2611], ["H", 0.8333, 0.5, 0.2611], ["H", 0.0, 0.8333, 0.2611], ["H", 1.0, 0.3333, 0.2611], ["O", 0.3188, 0.1648, 0.9656], ["O", 0.9301, 0.4905, 0.8917], ["Y", 0.8071, 0.6582, 0.7899], ["La", 0.1964, 0.9654, 0.7447], ["Y", 0.8462, 0.9737, 0.7471], ["Y", 0.4144, 0.4623, 0.6787], ["O", 0.1577, 0.6409, 0.8475], ["O", 0.5483, 0.3799, 0.6963], ["Y", 0.4033, 0.6977, 0.8636], ["La", 0.4199, 0.1303, 0.8052], ["Y", 0.4809, 0.8322, 0.6712], ["O", 0.8209, 0.1587, 0.7444], ["O", 0.3476, 0.6589, 0.9587], ["O", 0.3989, 0.8895, 0.8323], ["O", 0.656, 0.8621, 0.6461], ["O", 0.9368, 0.977, 0.851], ["O", 0.7354, 0.91, 0.9014], ["O", 0.5397, 0.691, 0.6968], ["O", 0.854, 0.7085, 0.8999], ["Y", 0.9552, 0.5569, 0.733], ["Y", 0.4457, 0.3853, 0.8669], ["O", 0.5675, 0.5377, 0.6467], ["O", 0.4147, 0.9638, 0.6472], ["La", 0.1964, 0.7267, 0.7964], ["La", 0.397, 0.0097, 0.8758], ["Y", 0.0957, 0.4667, 0.6741], ["O", 0.9004, 0.1972, 0.6495], ["O", 0.5048, 0.4737, 0.9594], ["O", 0.5998, 0.5449, 0.8327], ["O", 0.1717, 0.3441, 0.9585], ["O", 0.5191, 0.2341, 0.8502], ["O", 0.4252, 0.0603, 0.9257], ["Y", 0.5678, 0.0486, 0.7446], ["Y", 0.8174, 0.8295, 0.9353], ["Y", 0.2052, 0.6744, 0.9314], ["O", 0.0623, 0.4748, 0.7619], ["O", 0.1556, 0.9239, 0.892], ["O", 0.8667, 0.9814, 0.6997], ["Y", 0.0547, 0.0547, 0.8073], ["La", 0.6012, 0.9762, 0.931], ["O", 0.8181, 0.1536, 0.9571], ["O", 0.3186, 0.4809, 0.8449], ["O", 0.0074, 0.9858, 0.9575], ["O", 0.1923, 0.9658, 0.7989], ["O", 0.4434, 0.1503, 0.7359], ["Y", 0.4504, 0.1448, 0.6792], ["Y", 0.0005, 0.3123, 0.9327], ["O", 0.0396, 0.2446, 0.7964], ["O", 0.0156, 0.7251, 0.7659], ["Y", 0.4923, 0.2814, 0.9366], ["O", 0.6545, 0.1184, 0.8876], ["O", 0.8846, 0.6751, 0.8353], ["O", 0.0624, 0.2824, 0.7032], ["Y", 0.4724, 0.6631, 0.7433], ["Y", 0.429, 0.494, 0.8037], ["O", 0.5953, 0.5922, 0.7668], ["Y", 0.1006, 0.1324, 0.6748], ["O", 0.2015, 0.3545, 0.6514], ["O", 0.1803, 0.8173, 0.9612], ["O", 0.6334, 0.28, 0.6477], ["Y", 0.5365, 0.3813, 0.7446], ["Y", 0.3654, 0.4934, 0.9299], ["Y", 0.8207, 0.1702, 0.6931], ["O", 0.657, 0.8358, 0.9607], ["Y", 0.1996, 0.9922, 0.9392], ["O", 0.6232, 0.1074, 0.7918], ["O", 0.7562, 0.4471, 0.7638], ["O", 0.3955, 0.304, 0.7833], ["Y", 0.7923, 0.0531, 0.8646], ["Y", 0.7257, 0.3241, 0.869], ["O", 0.2, 0.0037, 0.6941], ["O", 0.2417, 0.1837, 0.8437], ["O", 0.143, 0.658, 0.701], ["O", 0.6211, 0.8389, 0.8438], ["Y", 0.1296, 0.315, 0.7487], ["O", 0.6169, 0.8786, 0.7549], ["O", 0.1895, 0.497, 0.9062], ["O", 0.508, 0.5981, 0.8896], ["O", 0.848, 0.6774, 0.6455], ["O", 0.0016, 0.5022, 0.9553], ["O", 0.5815, 0.0368, 0.697], ["O", 0.8546, 0.8764, 0.7884], ["Y", 0.7268, 0.7251, 0.8626], ["O", 0.3098, 0.6444, 0.6502], ["O", 0.3486, 0.4382, 0.7297], ["O", 0.3879, 0.6623, 0.7895], ["O", 0.9897, 0.205, 0.8905], ["La", 0.8589, 0.2964, 0.788], ["O", 0.852, 0.2682, 0.8409], ["Y", 0.7562, 0.4742, 0.6707], ["Y", 0.1165, 0.1024, 0.8798], ["La", 0.0803, 0.7811, 0.6698], ["O", 0.0801, 0.0906, 0.7534], ["O", 0.3811, 0.8085, 0.9005], ["Y", 0.7689, 0.7897, 0.6735], ["O", 0.9861, 0.9557, 0.6474], ["O", 0.8332, 0.672, 0.9612], ["O", 0.8675, 0.3906, 0.6974], ["O", 0.367, 0.8935, 0.7661], ["O", 0.9875, 0.536, 0.6462], ["O", 0.6303, 0.4041, 0.9003], ["O", 0.6842, 0.3395, 0.9598], ["La", 0.0875, 0.4064, 0.8579], ["Y", 0.0161, 0.7034, 0.8699], ["O", 0.8823, 0.6773, 0.7008], ["Y", 0.8186, 0.5202, 0.9304], ["Y", 0.5514, 0.8822, 0.8018], ["O", 0.3204, 0.1933, 0.6504], ["O", 0.3166, 0.2747, 0.9058]]}, "definitions": "The barrier for holes is the channel's valence edge less the insulator's, and that for electrons is the insulator's conduction edge less the channel's. By our own rule, the glass's valence edge passes over one filled level for every 20 anions, which in oxides usually puts it 0.2 to 0.7 eV under the highest, and with nitrogen can put it further. Its conduction edge passes over up to as many empty levels that are spread over fewer than ten atoms.", "run_times": ["r²SCAN and HSE06 on the channel's crystal (4 atoms): 11 s on 16 vCPUs (Intel Xeon).", "melt, quench and vibrations of the glass with PET-MAD, 6 runs (100 atoms): 1,432 to 2,539 s each on 4 vCPUs (AMD EPYC).", "r²SCAN relaxation of the glass in the DFT code, 6 runs (100 atoms): 116 to 353 s each on 16 vCPUs (AMD EPYC, Intel Xeon).", "levels of the glass in the DFT code, once with HSE06 and twice with dielectric-dependent PBE0, 6 runs (100 atoms): 245 to 661 s each on 16 vCPUs (AMD EPYC, Intel Xeon).", "melt and quench of the insulator on the channel with PET-MAD, 10 runs (277 atoms): 1,016 to 1,407 s each on 16 vCPUs (AMD EPYC, Intel Xeon).", "r²SCAN relaxation of the stack in the DFT code, 10 runs (367 atoms): 399 to 888 s each on 16 vCPUs (AMD EPYC, Intel Xeon)."]}